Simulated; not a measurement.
{"formula": "In6Al7", "space_group": "R-3m", "property": "electric field gradients and quadrupole couplings", "method": {"name": "r²SCAN", "program": "dft", "known_error": "In our tests on 74 crystals, 83 quadrupole couplings of various elements lay typically 10% from the measured ones, and within 25% four times in five, though small ones can be far off."}, "notes": ["The gradients are for atoms at rest. Vzz is the tensor's principal value of largest size. A coupling is the size of eQVzz/h, for the isotope's tabulated quadrupole moment Q (Stone, IAEA, INDC(NDS)-0833, 2021). A site's number counts its element's sites in the structure's order.", "Spin–orbit coupling is left out, which can move the gradients at and beside In. In our tests it moved some heavy elements' by next to nothing, and Bi's in Bi₂Se₃ by over half."], "caution": "Some of these results are doubtful; see the notes after them.", "structure": {"cell": {"a": 5.594, "c": 30.057}, "sites": [["In", "6c", 0, 0, 0.1658], ["In", "6c", 0, 0, 0.3429], ["In", "6c", 0, 0, 0.4494], ["Al", "3a", 0, 0, 0], ["Al", "18h", 0.1665, 0.8335, 0.744]], "relaxed_in": "r²SCAN", "starting_structure": "a calculated one from the Alexandria database"}, "values": {"sites": {"In1": {"Vzz_1e21_V_per_m2": -4.71, "asymmetry": 0.0, "isotope": "115In", "quadrupole_coupling_size_MHz": 87.9, "highest_NQR_line_MHz": 14.6}, "In2": {"Vzz_1e21_V_per_m2": -1.29, "asymmetry": 0.0, "isotope": "115In", "quadrupole_coupling_size_MHz": 24.1, "highest_NQR_line_MHz": 4.01}, "In3": {"Vzz_1e21_V_per_m2": -1.03, "asymmetry": 0.0, "isotope": "115In", "quadrupole_coupling_size_MHz": 19.3, "highest_NQR_line_MHz": 3.21}, "Al1": {"Vzz_1e21_V_per_m2": -1.57, "asymmetry": 0.0, "Vzz_axis": "along c", "isotope": "27Al", "quadrupole_coupling_size_MHz": 5.56, "highest_NQR_line_MHz": 1.67}, "Al2": {"Vzz_1e21_V_per_m2": -1.13, "asymmetry": 0.63, "Vzz_axis": "at 30° to its shortest bond (to Al)", "isotope": "27Al", "quadrupole_coupling_size_MHz": 4.0, "highest_NQR_line_MHz": 1.12}}}, "ground_state": {"method": "r²SCAN", "program": "dft", "energy_above_hull_meV_per_atom": 138, "magnetic_order": "none"}, "notes_on_the_results": {"notes": ["At Al2, a coarser mesh of k-points changes the gradient by 6%.", "By Löwdin's projections, Al1's p orbital along the axis of Vzz holds 0.69 electrons, and the two across it 0.66 each on average; Al2's p orbital along the axis of Vzz holds 0.67 electrons, and the two across it 0.65 each on average. These counts move charge from anions to cations, so they compare only between sites with like neighbours, and to about 0.03 electron. In our tests an imbalance of under 0.2 electron followed the gradient poorly.", "At In1, In2 and In3, a coarser mesh of k-points may change the gradient by up to a quarter, or by 0.04 × 10²¹ V/m² where it is small."]}, "run_times": {"this_property": ["r²SCAN single point with electric field gradients (13 atoms, 864 k-points): 5 s on 16 vCPUs (AMD EPYC).", "r²SCAN single point with electric field gradients (13 atoms, 392 k-points): 24 s on 4 vCPUs (Intel Xeon).", "r²SCAN single point (13 atoms, 392 k-points): 35 s on 4 vCPUs (Intel Xeon).", "Together these used 5.3 vCPU-minutes."]}}